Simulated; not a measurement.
{"formula": "LaBi3Cr4O12", "space_group": "Pm", "property": "electric field gradients and quadrupole couplings", "method": {"name": "r²SCAN+U (U = 1 eV on Cr)", "program": "dft", "known_error": "In our tests on 74 crystals, none a known magnet or with a U, 83 quadrupole couplings lay typically 10% from the measured ones, but small ones can be far off, and in four salts with nearly degenerate d orbitals Fe's Mössbauer splittings were mostly 1.6 to 3 times too large."}, "notes": ["The gradients are for atoms at rest. Vzz is the tensor's principal value of largest size. A coupling is the size of eQVzz/h, for the isotope's tabulated quadrupole moment Q (Stone, IAEA, INDC(NDS)-0833, 2021, and for Bi arXiv:2503.19488). A site's number counts its element's sites in the structure's order. The gradients are calculated with harder PAW data than usual, which can change the gradients at elements other than Bi by about a tenth.", "Spin–orbit coupling is left out, which can move the gradients at and beside Bi. In our tests it moved some heavy elements' by next to nothing, and Bi's in Bi₂Se₃ by over half.", "The gradients are those of the magnetic state, whose order, uneven filling of the orbitals or slight distortion can give a site a gradient or an asymmetry that the structure's symmetry forbids. Where it makes a site's atoms differ, the largest is given. An NQR line leaves out the hyperfine field of that order, which would split it.", "The remaining notes are on the crystal's structure and ground state.", "In our tests on oxides, the gap in r²SCAN with a U missed measured ones by 0.5 eV on average, and was about as often too wide as too narrow.", "With spin–orbit coupling a gap in r²SCAN+U is usually too narrow, so it needn't be nearer the real one than the gap without.", "r²SCAN+U can choose the wrong magnetic order, or give one to a crystal that really has none."], "caution": "Some of these results are doubtful; see the notes after them.", "structure": {"cell": {"a": 5.436, "b": 7.759, "c": 5.552, "beta": 90.21}, "sites": [["La", "1a", -0.0012, 0, -0.0051], ["Bi", "1a", 0.4836, 0, 0.5036], ["Bi", "1b", 0.496, 0.5, 0.4106], ["Bi", "1b", 0.9814, 0.5, 0.9097], ["Cr", "2c", 0.4892, 0.251, 0.9578], ["Cr", "2c", 0.991, 0.2511, 0.4571], ["O", "1a", 0.5596, 0, 0.9348], ["O", "1a", 0.9052, 0, 0.4442], ["O", "1b", 0.0765, 0.5, 0.4778], ["O", "1b", 0.4045, 0.5, 0.9861], ["O", "2c", 0.1971, 0.2137, 0.7487], ["O", "2c", 0.2852, 0.2069, 0.2511], ["O", "2c", 0.6967, 0.2925, 0.6659], ["O", "2c", 0.7868, 0.2913, 0.1631]], "relaxed_in": "r²SCAN+U (U = 1 eV on Cr)", "starting_structure": "a guess, made by putting other elements into another crystal's structure, and relaxing or resizing it with learned potentials"}, "values": {"sites": {"La": {"Vzz_1e21_V_per_m2": 9.78, "asymmetry": 0.95, "isotope": "139La", "quadrupole_coupling_size_MHz": 48.7, "highest_NQR_line_MHz": 9.43}, "Bi1": {"Vzz_1e21_V_per_m2": -15.6, "asymmetry": 0.09, "Vzz_axis": "at 46° to its shortest bond (to O)", "isotope": "209Bi", "quadrupole_coupling_size_MHz": 160, "highest_NQR_line_MHz": 26.6}, "Bi2": {"Vzz_1e21_V_per_m2": -16.0, "asymmetry": 0.31, "Vzz_axis": "at 45° to its shortest bond (to O)", "isotope": "209Bi", "quadrupole_coupling_size_MHz": 163, "highest_NQR_line_MHz": 27.0}, "Bi3": {"Vzz_1e21_V_per_m2": -11.6, "asymmetry": 0.22, "Vzz_axis": "at 46° to its shortest bond (to O)", "isotope": "209Bi", "quadrupole_coupling_size_MHz": 118, "highest_NQR_line_MHz": 19.6}, "Cr1": {"Vzz_1e21_V_per_m2": 0.45, "asymmetry": 0.77, "isotope": "53Cr", "quadrupole_coupling_size_MHz": 1.63, "highest_NQR_line_MHz": 0.894}, "Cr2": {"Vzz_1e21_V_per_m2": -0.56, "asymmetry": 0.51, "isotope": "53Cr", "quadrupole_coupling_size_MHz": 2.04, "highest_NQR_line_MHz": 1.06}, "O1": {"Vzz_1e21_V_per_m2": 4.25, "asymmetry": 0.9, "isotope": "17O", "quadrupole_coupling_size_MHz": 2.63, "highest_NQR_line_MHz": 0.708}, "O2": {"Vzz_1e21_V_per_m2": -4.36, "asymmetry": 0.48, "isotope": "17O", "quadrupole_coupling_size_MHz": 2.7, "highest_NQR_line_MHz": 0.778}, "O3": {"Vzz_1e21_V_per_m2": -3.16, "asymmetry": 0.56, "isotope": "17O", "quadrupole_coupling_size_MHz": 1.96, "highest_NQR_line_MHz": 0.556}, "O4": {"Vzz_1e21_V_per_m2": -2.62, "asymmetry": 0.76, "isotope": "17O", "quadrupole_coupling_size_MHz": 1.62, "highest_NQR_line_MHz": 0.446}, "O5": {"Vzz_1e21_V_per_m2": -4.88, "asymmetry": 0.76, "isotope": "17O", "quadrupole_coupling_size_MHz": 3.02, "highest_NQR_line_MHz": 0.832}, "O6": {"Vzz_1e21_V_per_m2": 3.46, "asymmetry": 0.47, "isotope": "17O", "quadrupole_coupling_size_MHz": 2.14, "highest_NQR_line_MHz": 0.618}, "O7": {"Vzz_1e21_V_per_m2": 2.91, "asymmetry": 0.15, "isotope": "17O", "quadrupole_coupling_size_MHz": 1.8, "highest_NQR_line_MHz": 0.539}, "O8": {"Vzz_1e21_V_per_m2": 3.28, "asymmetry": 0.51, "isotope": "17O", "quadrupole_coupling_size_MHz": 2.03, "highest_NQR_line_MHz": 0.581}}}, "ground_state": {"method": "r²SCAN+U", "program": "dft", "energy_above_hull_meV_per_atom": 18, "magnetic_order": "antiferromagnetic"}, "notes_on_the_results": {"notes": ["By Löwdin's projections, Bi1's p orbital along the axis of Vzz holds 0.54 electrons, and the two across it 0.52 each on average; Bi2's p orbital along the axis of Vzz holds 0.54 electrons, and the two across it 0.52 each on average; Bi3's p orbital along the axis of Vzz holds 0.54 electrons, and the two across it 0.52 each on average. These counts move charge from anions to cations, so they compare only between sites with like neighbours, and to about 0.03 electron. In our tests an imbalance of under 0.2 electron followed the gradient poorly.", "Where the asymmetry is near 1, Vzz's sign and axis say little."]}, "run_times": {"this_property": ["r²SCAN+U single point with electric field gradients (20 atoms, 168 k-points, spin-polarised, 800 eV cutoff): 3.1 min on 16 vCPUs (AMD EPYC).", "r²SCAN+U single point (20 atoms, 168 k-points, spin-polarised): 84 s on 16 vCPUs (AMD EPYC).", "Together these used 72 vCPU-minutes."]}}